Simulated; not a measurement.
{"formula": "MgInAlF6", "space_group": "P312", "property": "refractive index and optical absorption", "method": {"name": "r²SCAN by independent particles, moved to HSE06's gap, without excitons, local fields, phonons or spin–orbit coupling", "program": "dft", "known_error": "In our tests on 54 crystals with direct gaps over 1.2 eV, it missed the refractive index measured below the gap by 3% on average, while Abbe numbers were about a quarter too high, and absorption near the edge was often only half the measured."}, "notes": ["The onsets rest on HSE06's gap, which is too narrow in such halides, and leave out excitons, which lower a real edge and so take back part of that error. In our tests on five, that gap lay from 1.5 eV under the measured edge of absorption to 0.3 above it.", "The remaining notes are on the crystal's structure and ground state.", "The gap of a halide in r²SCAN is typically 25 to 35% too narrow, by our tests."], "values": {"refractive_index_at_long_wavelengths": 1.54, "electronic_permittivity": 2.38, "refractive_index_at_589_nm": 1.57, "refractive_index_at_589_nm_by_polarisation": {"across c": 1.58, "along c": 1.55}, "birefringence_at_long_wavelengths": 0.025, "birefringence_at_589_nm": 0.036, "abbe_number": 26, "onset_of_direct_absorption_at_1_per_μm_eV": 5.12, "onset_above_band_gap_eV": 0.18, "onset_of_direct_absorption_at_10_per_μm_eV": 5.15, "direct_absorption_at_589_nm_per_μm": 0, "efficiency_of_an_ideal_solar_cell_0.5_μm_thick_by_direct_absorption_percent": 0.0}, "structure": {"cell": {"a": 5.108, "c": 6.015}, "sites": [["Mg", "1a", 0, 0, 0], ["In", "1d", "1/3", "2/3", 0.5], ["Al", "1e", "2/3", "1/3", 0], ["F", "6l", 0.3584, 0.0568, 0.8297]], "relaxed_in": "r²SCAN", "starting_structure": "a calculated one from the Alexandria database"}, "ground_state": {"method": "r²SCAN", "program": "dft", "energy_above_hull_meV_per_atom": 49, "magnetic_order": "none"}, "notes_on_the_results": {"notes": ["Every transition is moved up by 0.72 eV, which makes the least direct gap 5.12 eV, as in HSE06. The band gap in HSE06 is 4.95 eV, and without phonons nothing is absorbed between the two.", "The transition across r²SCAN's least direct gap, at M, is allowed: its Kane energy 2|p|²/m is 2.59 eV, as a mean over polarisations (3.9 across c and 0.00 along c).", "Some polarisation reaches 1 per μm at 5.12 eV, and at 5.44 eV all of them do, a spread of 0.31 eV. By axis, it is first reached at 5.12 eV across c and 5.44 eV along c.", "Up to 12 eV, the mean ε₂, smoothed, has peaks of 3.0 at 5.6 eV, 2.3 at 6.9 eV, 2.5 at 7.5 eV and 0.99 at 10.4 eV."]}, "run_times": {"this_property": ["HSE06 single point with band energies (9 atoms, 48 k-points, bands at 3 k-points): 15 s on 16 vCPUs (AMD EPYC).", "r²SCAN single point with independent-particle optics, 2 runs (9 atoms, 150 k-points): 11 s (1 k-point for the optics, 17 empty bands) and 9.2 min (29 empty bands) on 4 vCPUs (AMD EPYC).", "Together these used 41 vCPU-minutes."]}}